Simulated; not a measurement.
{"formula": "C2H6ClN5O4", "space_group": "P-1", "property": "electric field gradients and quadrupole couplings", "method": {"name": "r²SCAN+rVV10", "program": "dft", "known_error": "In our tests on 74 crystals, 83 quadrupole couplings of various elements lay typically 10% from the measured ones, and within 25% four times in five, though small ones can be far off."}, "notes": ["The gradients are for atoms at rest. Vzz is the tensor's principal value of largest size. A coupling is the size of eQVzz/h, for the isotope's tabulated quadrupole moment Q (Stone, IAEA, INDC(NDS)-0833, 2021). A site's number counts its element's sites in the structure's order.", "Our tests had no ²H, and no ¹⁴N in a molecule. Where water or a CH₃, NH₃ or NH₄ group turns, a measured coupling is an average, and can be far smaller.", "The remaining notes are on the crystal's structure and ground state.", "In a crystal of molecules, the gap in r²SCAN+rVV10 was typically 35 to 45% narrower than by G₀W₀ in our tests."], "caution": "Some of these results are doubtful; see the notes after them.", "values": {"sites": {"C1": {"Vzz_1e21_V_per_m2": 1.08, "asymmetry": 0.91}, "C2": {"Vzz_1e21_V_per_m2": -1.81, "asymmetry": 0.19}, "H1": {"Vzz_1e21_V_per_m2": 3.06, "asymmetry": 0.19, "isotope": "2H", "quadrupole_coupling_size_MHz": 0.211, "highest_NQR_line_MHz": 0.169}, "H2": {"Vzz_1e21_V_per_m2": 3.59, "asymmetry": 0.19, "isotope": "2H", "quadrupole_coupling_size_MHz": 0.248, "highest_NQR_line_MHz": 0.197}, "H3": {"Vzz_1e21_V_per_m2": 3.47, "asymmetry": 0.17, "isotope": "2H", "quadrupole_coupling_size_MHz": 0.24, "highest_NQR_line_MHz": 0.19}, "H4": {"Vzz_1e21_V_per_m2": 3.65, "asymmetry": 0.18, "isotope": "2H", "quadrupole_coupling_size_MHz": 0.252, "highest_NQR_line_MHz": 0.2}, "H5": {"Vzz_1e21_V_per_m2": 3.54, "asymmetry": 0.17, "isotope": "2H", "quadrupole_coupling_size_MHz": 0.245, "highest_NQR_line_MHz": 0.194}, "H6": {"Vzz_1e21_V_per_m2": 3.0, "asymmetry": 0.2, "isotope": "2H", "quadrupole_coupling_size_MHz": 0.207, "highest_NQR_line_MHz": 0.166}, "O1": {"Vzz_1e21_V_per_m2": 19.6, "asymmetry": 0.01, "isotope": "17O", "quadrupole_coupling_size_MHz": 12.1, "highest_NQR_line_MHz": 3.64}, "O2": {"Vzz_1e21_V_per_m2": 19.8, "asymmetry": 0.09, "isotope": "17O", "quadrupole_coupling_size_MHz": 12.2, "highest_NQR_line_MHz": 3.66}, "O3": {"Vzz_1e21_V_per_m2": 19.5, "asymmetry": 0.02, "isotope": "17O", "quadrupole_coupling_size_MHz": 12.1, "highest_NQR_line_MHz": 3.62}, "O4": {"Vzz_1e21_V_per_m2": 19.7, "asymmetry": 0.03, "isotope": "17O", "quadrupole_coupling_size_MHz": 12.2, "highest_NQR_line_MHz": 3.66}, "N1": {"Vzz_1e21_V_per_m2": -7.38, "asymmetry": 0.34, "isotope": "14N", "quadrupole_coupling_size_MHz": 3.65, "highest_NQR_line_MHz": 3.05}, "N2": {"Vzz_1e21_V_per_m2": -8.78, "asymmetry": 0.4, "isotope": "14N", "quadrupole_coupling_size_MHz": 4.34, "highest_NQR_line_MHz": 3.68}, "N3": {"Vzz_1e21_V_per_m2": -9.0, "asymmetry": 0.58, "isotope": "14N", "quadrupole_coupling_size_MHz": 4.45, "highest_NQR_line_MHz": 3.98}, "N4": {"Vzz_1e21_V_per_m2": -8.77, "asymmetry": 0.41, "isotope": "14N", "quadrupole_coupling_size_MHz": 4.34, "highest_NQR_line_MHz": 3.7}, "N5": {"Vzz_1e21_V_per_m2": 10.1, "asymmetry": 0.17, "isotope": "14N", "quadrupole_coupling_size_MHz": 5.01, "highest_NQR_line_MHz": 3.97}, "Cl": {"Vzz_1e21_V_per_m2": -0.37, "asymmetry": 0.71, "Vzz_axis": "towards a neighbouring O", "isotope": "35Cl", "quadrupole_coupling_size_MHz": 0.734, "highest_NQR_line_MHz": 0.397}}}, "structure": {"cell": {"a": 5.27, "b": 7.562, "c": 8.894, "alpha": 74.66, "beta": 83.62, "gamma": 83.74}, "sites": [["C", "2i", 0.0078, 0.1045, 0.1895], ["C", "2i", 0.2154, 0.9374, 0.3867], ["H", "2i", 0.0717, 0.1734, 0.7053], ["H", "2i", 0.181, 0.7063, 0.9722], ["H", "2i", 0.2051, 0.335, 0.1801], ["H", "2i", 0.2457, 0.6664, 0.4998], ["H", "2i", 0.2815, 0.9258, 0.9294], ["H", "2i", 0.4355, 0.8049, 0.5583], ["O", "2i", 0.2268, 0.4575, 0.9139], ["O", "2i", 0.2376, 0.3877, 0.6688], ["O", "2i", 0.382, 0.5448, 0.2457], ["O", "2i", 0.4328, 0.1758, 0.8781], ["N", "2i", 0.0316, 0.9352, 0.2889], ["N", "2i", 0.1458, 0.8427, 0.9259], ["N", "2i", 0.175, 0.2011, 0.227], ["N", "2i", 0.2773, 0.7937, 0.5056], ["N", "2i", 0.307, 0.0994, 0.3521], ["Cl", "2i", 0.3799, 0.3697, 0.8039]], "relaxed_in": "r²SCAN+rVV10", "starting_structure": "a measured one from the Crystallography Open Database"}, "ground_state": {"method": "r²SCAN+rVV10", "program": "dft", "energy_above_hull_meV_per_atom": 556, "magnetic_order": "none"}, "notes_on_the_results": {"notes": ["By Löwdin's projections, Cl's p orbital along the axis of Vzz holds 1.01 electrons, and the two across it 1.01 each on average. These counts move charge from anions to cations, so they compare only between sites with like neighbours, and to about 0.03 electron. In our tests an imbalance of under 0.2 electron followed the gradient poorly.", "Where the asymmetry is near 1, Vzz's sign and axis say little."]}, "run_times": {"this_property": ["r²SCAN+rVV10 single point with electric field gradients (36 atoms, 120 k-points): 16 s on 16 vCPUs (AMD EPYC).", "r²SCAN+rVV10 single point (36 atoms, 120 k-points): 29 s on 16 vCPUs (Intel Xeon).", "Together these used 12 vCPU-minutes."]}}